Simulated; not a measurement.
{"series": "Ions by the loss of X from Al(OH2)X3, in the gas", "what_changes": "the ligand X", "about": "These values are gathered from the members' own records, and the series may have further members that aren't given here. A pair of members is compared in the methods that have both. The methods disagree on it if two put it in opposite orders, each by more than any stated margin, and it's otherwise too close to tell if one is within that margin. Signs are counted likewise. A percentage is null where the mean size is within the margin. Agreement between methods doesn't show that they're right.", "quantities": [{"quantity": "the threshold at 0 K of dissociative attachment, with the electron on what is lost, in eV"}, {"quantity": "the threshold at 0 K of dissociative ionisation, in eV", "methods_and_checks": ["A threshold is the least energy that an electron has to bring for the parts at rest, with no barrier or resonance calculated, and a negative one means that the step gives out energy. Single points in PySCF, in a triple-zeta basis with diffuse functions (quadruple zeta for CCSD(T)), on ωB97X-D3(BJ) structures, with a shared spin–orbit shift and, unless the value is vertical, zero-point energy. A member may never have been made. Each ion has the lowest form that any start reached. Other isomers weren't searched for, and may lie lower. The check that follows covers only the members that are marked as within it. On 16 measured thresholds of dissociative ionisation (of halomethanes, three hydrides and three carbonyls), ωB97M-V is off by a mean of 0.25 eV (2.1%), which passes the limit of 3% that was set beforehand, as do its trends."], "members": [{"member": "e⁻ + AlH3(OH2) → AlH2(OH2)⁺ + H + 2 e⁻ (X = H)", "ωB97M-V": 9.25, "PBE0-D3(BJ)": 9.22, "r²SCAN-D4": 9.3, "B2GP-PLYP-D3(BJ)": 9.18, "CCSD(T)": 9.31}, {"member": "e⁻ + AlMe3(OH2) → AlMe2(OH2)⁺ + CH3 + 2 e⁻ (X = Me)", "ωB97M-V": 8.59, "PBE0-D3(BJ)": 8.53, "r²SCAN-D4": 8.45, "B2GP-PLYP-D3(BJ)": 8.49, "CCSD(T)": 8.64}, {"member": "e⁻ + AlCl3(OH2) → AlCl2(OH2)⁺ + Cl + 2 e⁻ (X = Cl)", "ωB97M-V": 11.52, "PBE0-D3(BJ)": 11.51, "r²SCAN-D4": 11.56, "B2GP-PLYP-D3(BJ)": 11.46, "CCSD(T)": 11.53}], "agreement": {"margin": 0.05, "all methods": {"on_each_member's_sign": {"agree": 3, "disagree": 0}, "on_each_pair's_order": {"agree": 3, "disagree": 0}}, "PBE0-D3(BJ) against ωB97M-V": {"on_each_member's_sign": {"agree": 3, "disagree": 0}, "on_each_pair's_order": {"agree": 3, "disagree": 0}, "mean_difference": -0.0333, "mean_absolute_difference_as_percent_of_the_mean_size": 0.3, "mean_absolute_difference_in_changes_between_members_as_percent_of_their_mean_size": 1.7}, "r²SCAN-D4 against ωB97M-V": {"on_each_member's_sign": {"agree": 3, "disagree": 0}, "on_each_pair's_order": {"agree": 3, "disagree": 0}, "mean_difference": -0.0167, "mean_absolute_difference_as_percent_of_the_mean_size": 0.8, "mean_absolute_difference_in_changes_between_members_as_percent_of_their_mean_size": 6.5}, "B2GP-PLYP-D3(BJ) against ωB97M-V": {"on_each_member's_sign": {"agree": 3, "disagree": 0}, "on_each_pair's_order": {"agree": 3, "disagree": 0}, "mean_difference": -0.0767, "mean_absolute_difference_as_percent_of_the_mean_size": 0.8, "mean_absolute_difference_in_changes_between_members_as_percent_of_their_mean_size": 1.4}, "CCSD(T) against ωB97M-V": {"on_each_member's_sign": {"agree": 3, "disagree": 0}, "on_each_pair's_order": {"agree": 3, "disagree": 0}, "mean_difference": 0.04, "mean_absolute_difference_as_percent_of_the_mean_size": 0.4, "mean_absolute_difference_in_changes_between_members_as_percent_of_their_mean_size": 1.7}}}, {"quantity": "the threshold at 0 K of dissociative attachment, with the electron on what remains, in eV"}]}